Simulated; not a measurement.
{"formula": "Ca", "space_group": "Fm-3m", "property": "sound speeds, the Debye temperature, and rough estimates of the thermal conductivity", "method": {"name": "Christoffel's equation for sound, starting from the crystal as relaxed in r²SCAN+D3", "program": "dft", "run_in": "r²SCAN+D3", "by_quantity": ["Debye temperature, longitudinal speed of sound, transverse speed of sound: r²SCAN+D3, from the elastic constants"], "in_general": "The elastic constants, from strained cells in the ground state's own method, give the speeds and the Debye temperature. Cahill's model gives the conductivity of a glass, and Slack's formula a rough one for the crystal, with no scattering calculated and the anharmonicity guessed from Poisson's ratio. In our test on 51 measured crystals, with r²SCAN's elastic constants, Slack's was typically off by a factor of 2.6, either way. The ground state's own program gives the stresses. Our own scripts fit the elastic constants to them, and apply the published formulas."}, "values": {"longitudinal_sound_speed_of_a_polycrystal_in_km/s": 4.38, "shear_sound_speed_of_a_polycrystal_in_km/s": 2.4, "Debye_mean_of_the_sound_speeds_in_km/s": 2.57, "highest_sound_speed_in_any_direction_in_km/s": 5.05, "lowest_sound_speed_in_any_direction_in_km/s": 1.52, "acoustic_impedance_of_a_polycrystal_in_MRayl": 6.9, "Debye_temperature_from_the_elastic_constants_in_K": 219, "least_lattice_thermal_conductivity_at_300_K_by_Cahill's_model_in_W/(m_K)": 0.41, "lattice_thermal_conductivity_at_300_K_by_Slack's_formula_in_W/(m_K)": null}, "structure": {"cell": {"a": 5.526}, "sites": [["Ca", "4a", 0, 0, 0]], "relaxed_in": "r²SCAN+D3", "starting_structure": "a measured one from the Crystallography Open Database"}, "notes_on_the_results": {"notes": ["Sound, from the elastic constants by the DFT code's r²SCAN+D3: in a polycrystal 4.38 km/s lengthwise and 2.40 in shear, from a bulk modulus of 18.1 GPa, a shear modulus of 9.1 GPa and a density of 1.58 g/cm³. Its acoustic impedance is 6.9 MRayl.", "The three waves' speeds in km/s are 3.82, 3.24 and 3.24 along a. Over all directions they range from 1.52 to 5.05.", "Debye temperature: 219 K, from a mean speed of 2.57 km/s, which is over the single crystal's directions and weights the slowest waves most.", "Cahill's model gives 0.41 W/(m K) at 300 K for the conductivity that its lattice would have as a glass, which is roughly the least that it could have.", "In r²SCAN+D3 it is a metal, whose electrons carry and scatter heat, so Slack's estimate is left out."]}, "run_times": {"this_calculation": ["r²SCAN+D3 relaxation in a fixed cell for the elastic constants, 2 runs (1 atom, 21×21×21 k-mesh, 1 step): 7 s each on 16 vCPUs (Intel Xeon)."]}}